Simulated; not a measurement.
{"material": "amorphous Ge₂₄Sb₂₄Si₂₁Te₃₁", "family": "selector and phase-change alloys", "design": {"base": "Ge", "second": "Sb", "second_percent": 24, "third": "Te", "third_percent": 31, "fourth": "Si", "fourth_percent": 21}, "nominal_atomic_percent": {"Ge": 24.0, "Sb": 24.0, "Si": 21.0, "Te": 31.0}, "method": "One cell of this glass, which learned potentials quenched from the melt and DFT then relaxed. One cell's values scatter about the glass's. The melts were cooled under a load, which was chosen to bring six trial glasses near their measured densities. So fast a quench leaves more disorder than a real glass has, and the composition may really crystallise or unmix. VASP then calculated the cells in r²SCAN+rVV10 at one k-point, without spin. A cell counts as relaxed if no force is over 0.15 eV/Å. A learned potential proposes how the ions follow a strain or a field, and directions in which it slides are pinned. That can leave one cell's modulus a fifth too high. The moduli are Voigt's averages, an upper bound. Neighbours are counted within 0.4 Å of the sum of their covalent radii but not across four-membered rings, and their means are over the atoms. The mean bond length averages each kind of bond's median. The formation energy is from the elements' crystals and molecules, whose runs had their own cutoff and k-meshes, with no correction. The electrons' responses are plain r²SCAN's. The spectrum is of independent electrons on a finer mesh, with the empty bands raised by HSE06's shift. Tauc's line is fitted where α is 100,000 to 400,000 per cm. The index is at 1550 nm, from that spectrum alone. The index leaves out the defects' absorption, below the Tauc gap or under 0.25 eV in r²SCAN. A nearly gapless cell's index can be a fifth from the others'.", "check_against_measurements": {"summary": "Against measurements on chalcogenide films and glasses, this method's mean error, and its root-mean-square error in a change, were: density 3% low and 4% (32 cases, and 1 with no value); Young's modulus 14% low and 20% (32 cases); index 7% high and 11% (18 cases); dielectric constant κ 4% high and 24% (8 cases, and 2 with no value); Tauc gap 22% low and 29% (27 cases). Over amorphous materials of all sorts, they were 1% high and 2% for 50 bond lengths, and 1% high and 13% for 53 coordination numbers. Between like materials the Tauc gap did no better than predicting no change. There were too few cases to judge dielectric constant κ. No formation energy or thermal conductivity was compared.", "properties": {"density": {"bar": "met", "least_change_taken_as_resolved": "10%"}, "Young's modulus": {"bar": "missed, with an error in a change of 20%, against a bar of 13% and 44% for predicting no change", "least_change_taken_as_resolved": "22%"}, "refractive index": {"bar": "missed, with an error in a change of 11%, against a bar of 3.5% and 22% for predicting no change", "least_change_taken_as_resolved": "13%"}, "mean bond length": {"bar": "missed, with an error in a change of 2.7% among films, against a bar of 2% and 22% for predicting no change", "least_change_taken_as_resolved": "4%"}, "mean coordination number": {"bar": "missed, with an error in a change of 13% (15% among films), against a bar of 10% and 69% for predicting no change", "least_change_taken_as_resolved": "17%"}}, "failed": {"Tauc gap, between like materials": "an error in a change of 29%, against a bar of 9% and 24% for predicting no change"}}, "atoms_in_the_cell": {"Ge": 24, "Sb": 24, "Si": 21, "Te": 31}, "density_g_per_cm3": 5.051, "youngs_modulus_gpa": 35.666, "mean_coordination": 3.16, "mean_bond_length_angstrom": 2.61, "formation_energy_ev_per_atom": 0.099, "refractive_index": 4.284, "tauc_gap_ev": 0.544, "bulk_modulus_gpa": 24.753, "shear_modulus_gpa": 14.155, "hse06_gap_between_levels_at_gamma_ev": 0.319, "failures": ["It gave no response to a field. Its gap in r²SCAN is under 0.25 eV, which is too narrow for a finite field."], "structure_from_the_learned_potential": {"cubic_cell_side_angstrom": 14.463, "positions_angstrom": {"Ge": [[2.313, 13.862, 10.795], [4.425, 13.617, 9.559], [12.702, 9.706, 1.239], [12.982, 12.659, 4.427], [8.648, 6.473, 4.501], [10.593, 5.027, 3.898], [11.848, 6.235, 13.352], [12.041, 3.08, 0.838], [8.131, 5.851, 14.361], [0.599, 11.236, 13.464], [6.971, 10.282, 3.8], [3.952, 12.569, 14.26], [2.608, 11.996, 12.298], [13.36, 5.501, 8.598], [0.182, 8.086, 1.079], [10.94, 8.179, 2.087], [8.798, 3.481, 6.947], [9.208, 8.799, 3.784], [10.849, 8.647, 10.259], [3.77, 10.231, 1.022], [1.526, 12.989, 7.179], [7.515, 11.958, 6.103], [2.459, 0.143, 0.481], [5.885, 12.126, 10.93]], "Sb": [[14.006, 11.059, 10.085], [10.158, 1.347, 4.229], [11.431, 10.918, 8.858], [0.088, 2.865, 12.157], [9.646, 11.661, 2.191], [13.919, 9.444, 7.735], [11.262, 3.469, 5.944], [0.087, 13.739, 9.265], [8.027, 1.887, 13.551], [10.919, 2.089, 13.003], [7.693, 5.928, 7.002], [13.335, 0.842, 4.8], [1.639, 0.857, 5.891], [0.354, 11.172, 5.661], [13.6, 5.463, 0.785], [3.764, 2.219, 4.353], [12.462, 10.443, 13.106], [1.611, 5.299, 12.269], [10.38, 12.326, 4.926], [11.595, 1.436, 9.786], [2.754, 9.978, 3.573], [8.93, 2.585, 9.458], [4.151, 10.126, 11.233], [7.524, 1.536, 5.561]], "Si": [[2.975, 5.92, 2.932], [12.52, 8.043, 11.956], [9.632, 4.849, 10.551], [13.156, 11.946, 2.114], [10.184, 3.219, 2.371], [7.871, 5.526, 11.972], [12.308, 6.399, 2.92], [11.435, 4.364, 11.881], [2.292, 1.666, 11.486], [6.265, 6.777, 1.122], [6.716, 5.891, 3.225], [8.607, 9.082, 11.159], [10.022, 7.282, 0.063], [7.944, 11.135, 10.203], [3.718, 12.211, 7.755], [4.779, 6.262, 4.44], [12.968, 3.657, 10.236], [8.364, 3.647, 0.947], [1.442, 7.739, 3.062], [3.006, 2.71, 9.511], [12.625, 13.748, 0.674]], "Te": [[13.828, 1.299, 1.679], [11.955, 14.457, 7.307], [4.03, 0.069, 2.62], [14.037, 7.12, 4.676], [1.687, 3.762, 3.192], [4.882, 12.502, 5.59], [7.603, 10.06, 7.974], [10.676, 6.464, 8.754], [0.053, 7.165, 10.556], [3.368, 5.16, 10.026], [4.776, 8.66, 5.173], [6.325, 9.318, 1.082], [9.82, 12.613, 10.837], [3.638, 2.167, 13.516], [6.389, 12.839, 13.363], [6.328, 3.565, 11.98], [8.049, 14.125, 7.607], [10.919, 9.619, 5.552], [2.068, 8.785, 13.873], [5.051, 4.882, 6.522], [6.696, 7.445, 10.867], [4.037, 5.744, 0.607], [6.554, 3.418, 2.759], [1.025, 2.744, 7.875], [7.116, 12.781, 2.558], [3.302, 9.867, 8.575], [1.142, 11.984, 1.596], [5.016, 1.495, 8.525], [10.145, 14.064, 0.761], [9.337, 9.544, 13.546], [13.646, 13.768, 12.874]]}}, "structure_relaxed_by_dft": {"cubic_cell_side_angstrom": 14.468, "positions_angstrom": {"Ge": [[2.337, 13.866, 10.784], [4.459, 13.597, 9.54], [12.655, 9.718, 1.227], [13.007, 12.643, 4.44], [8.59, 6.519, 4.515], [10.559, 5.081, 3.997], [11.83, 6.211, 13.337], [11.951, 3.123, 0.995], [8.121, 5.87, 14.342], [0.602, 11.265, 13.429], [7.028, 10.376, 3.811], [4.008, 12.563, 14.313], [2.648, 12.024, 12.327], [13.392, 5.531, 8.601], [0.182, 8.074, 1.033], [10.896, 8.191, 2.059], [8.667, 3.478, 6.977], [9.2, 8.835, 3.771], [10.846, 8.638, 10.225], [3.794, 10.184, 0.986], [1.482, 12.989, 7.237], [7.318, 11.929, 6.039], [2.467, 0.13, 0.537], [5.908, 12.081, 10.925]], "Sb": [[14.152, 11.032, 10.041], [10.097, 1.373, 4.252], [11.54, 10.889, 8.829], [0.117, 2.863, 12.149], [9.729, 11.766, 2.362], [13.926, 9.427, 7.687], [11.178, 3.452, 6.015], [0.08, 13.762, 9.323], [8.053, 1.904, 13.568], [10.986, 2.128, 13.165], [7.665, 5.997, 7.035], [13.218, 0.882, 4.716], [1.519, 0.823, 5.85], [0.42, 11.161, 5.65], [13.531, 5.389, 0.799], [3.823, 2.043, 4.565], [12.45, 10.436, 13.097], [1.614, 5.32, 12.26], [10.476, 12.22, 5.179], [11.596, 1.462, 9.758], [2.759, 9.954, 3.525], [8.893, 2.542, 9.483], [4.133, 10.118, 11.259], [7.406, 1.555, 5.501]], "Si": [[2.991, 5.913, 2.945], [12.504, 8.04, 11.94], [9.628, 4.82, 10.544], [13.142, 11.927, 2.145], [10.085, 3.303, 2.462], [7.879, 5.526, 11.958], [12.261, 6.416, 2.93], [11.462, 4.341, 11.847], [2.325, 1.667, 11.477], [6.27, 6.832, 1.112], [6.692, 5.92, 3.212], [8.623, 9.091, 11.14], [10.01, 7.298, 0.018], [7.97, 11.139, 10.163], [3.677, 12.184, 7.765], [4.772, 6.337, 4.432], [13.017, 3.665, 10.206], [8.344, 3.696, 0.943], [1.433, 7.707, 3.028], [2.997, 2.699, 9.481], [12.661, 13.735, 0.69]], "Te": [[13.837, 1.346, 1.688], [11.809, 0.063, 7.306], [4.227, 0.18, 2.549], [14.073, 6.969, 4.652], [1.802, 3.724, 3.389], [4.683, 12.464, 5.506], [7.747, 10.059, 7.904], [10.708, 6.414, 8.744], [0.078, 7.203, 10.567], [3.357, 5.17, 10.003], [4.851, 8.735, 5.156], [6.342, 9.36, 1.036], [9.775, 12.7, 10.795], [3.68, 2.12, 13.529], [6.446, 12.83, 13.338], [6.336, 3.559, 11.996], [7.932, 14.062, 7.51], [11.039, 9.445, 5.516], [2.12, 8.706, 13.868], [5.026, 4.96, 6.525], [6.689, 7.471, 10.912], [4.029, 5.775, 0.588], [6.46, 3.472, 2.649], [1.009, 2.751, 7.854], [7.165, 12.914, 2.674], [3.394, 9.805, 8.57], [1.137, 11.973, 1.623], [5.011, 1.496, 8.484], [10.178, 13.912, 0.53], [9.37, 9.586, 13.507], [13.799, 13.768, 12.943]]}}, "run_times": ["melt and quench on a learned NEP in LAMMPS, and an anneal on PET-MAD-S 1.6, 6 runs (100 atoms): 1,052 to 1,290 s each on 4 vCPUs (AMD EPYC).", "r²SCAN+rVV10 relaxation in VASP, 6 runs (100 atoms): 471 to 978 s each on 16 vCPUs (AMD EPYC, Intel Xeon).", "r²SCAN response to a field in VASP, with no result, 3 runs: 76 to 8,834 s each on 16 vCPUs (AMD EPYC, Intel Xeon).", "r²SCAN+rVV10 elastic constants in VASP, 6 runs (100 atoms): 740 to 1,308 s each on 16 vCPUs (AMD EPYC, Intel Xeon).", "HSE06 levels in VASP, 4 runs (100 atoms): 150 to 231 s each on 16 vCPUs (Intel Xeon).", "r²SCAN optical spectrum in VASP, 4 runs (100 atoms): 535 to 724 s each on 16 vCPUs (AMD EPYC, Intel Xeon).", "r²SCAN response to a field in VASP (100 atoms): 1,565 s on 16 vCPUs (Intel Xeon).", "r²SCAN+rVV10 force constants in VASP (100 atoms): 1,070 s on 16 vCPUs (AMD EPYC)."]}